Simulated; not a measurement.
{"material": "amorphous Dy₀.₆Hf₀.₄O₁.₄₆N₀.₁₆ on GaN", "family": "amorphous insulators on GaN and silicon carbide", "design": {"channel": "GaN", "host": "Dy", "guest": "Hf", "share": 0.4, "nitrogen": 0.1}, "what": "one periodic stack of amorphous Dy₀.₆Hf₀.₄O₁.₄₆N₀.₁₆ and GaN(0001), with two interfaces", "formula": "Dy24Ga120Hf16H18N128O65", "method": "Quenched from the melt with the learned potential PET-MAD, and partly relaxed in r²SCAN (our DFT code) with the channel's inner planes held. The barriers use this stack's line-up, HSE06 edges for the channel, and dielectric-dependent PBE0 edges for the vibrating glass. The channel is two mirrored halves, whose backs are capped with hydrogen and face each other across a gap.", "check_against_measurements": {"summary": "Barriers for holes were compared with 18 photoemission values from three groups, mostly of simple oxides on GaN. A change of insulator within one group's values was 0.63 eV off, against 1.03 eV for predicting no change, but among the metal oxides alone it was hardly better than predicting no change. Barriers for electrons failed the same check (1.6 eV off, no better than no change), and oxynitrides, the interface's own dipole and the other properties are unchecked.", "properties": {"barrier for holes": {"bar": "missed, with an error in a change of 0.63 eV, where 0.5 was allowed and predicting no change gives 1.03", "least_change_taken_as_resolved": "0.65 eV"}}, "failed": {"barrier for electrons": "an error in a change of 1.63 eV, against a bar of 0.50 and 1.60 for predicting no change"}}, "known_limit": "Against 12 measured cases on GaN and SiC, ten of this method's conduction edges were within about 0.8 eV, as often high as low. MgO's was about 3 eV too low, and that of an oxide of Al and Ti 1.5 eV too high. So a change in the barrier for electrons between insulators was no better than predicting none. Where our DFT code holds a lanthanide's 4f shell in the core, it uses pslibrary's PAW files with an added f projector. That projector was set by agreement with VASP, so a repeat in VASP isn't wholly independent.", "caveats": ["The learned potential treated Dy as Y. DFT has Dy with its 4f shell in the core, so the edges leave out any 4f levels.", "By our own rule, a cell is partly crystallised if its cations' strongest Bragg peak is over half a perfect crystal's. Glassy ones have 0.15 to 0.4 of it, and some lie between.", "The hybrid's gaps of these glasses can miss those of real films by about 2 eV either way. Silica's is 9.9 eV against a measured 8.9 (Afanas'ev and Stesmans, 2000), and MgO's barriers on GaN are 2.3 eV for holes and 0.1 for electrons, against a measured 1.2 and 2.8 (Supardan and colleagues, 2019)."], "quench_ps": 13.8, "partly_crystallised": false, "strongest_bragg_peak_of_the_cations": 0.363, "barriers_ev": {"electrons": 1.386, "holes": 0.468}, "r2scan_gap_at_one_k_point_ev": 1.484, "largest_force_left_ev_angstrom": 0.062, "structure_from_learned_potential": {"lattice_angstrom": [[9.567, 5.524, 0.0], [-9.567, 5.524, 0.0], [0.0, 0.0, 45.254]], "sites_fractional": [["Ga", 0.0107, 0.5012, 0.6252], ["Ga", 0.1436, 0.8278, 0.6214], ["Ga", 0.0088, 0.0205, 0.6176], ["Ga", 0.175, 0.3408, 0.6213], ["Ga", 0.3464, 0.6743, 0.6207], ["Ga", 0.346, 0.1672, 0.6229], ["Ga", 0.5088, 0.5037, 0.6204], ["Ga", 0.6777, 0.8434, 0.6218], ["Ga", 0.4963, 0.9946, 0.6219], ["Ga", 0.6734, 0.3449, 0.6088], ["Ga", 0.8558, 0.6893, 0.6214], ["Ga", 0.833, 0.1708, 0.6224], ["N", 0.1711, 0.6714, 0.6081], ["N", 0.327, 0.9912, 0.6077], ["N", 0.1842, 0.1795, 0.6063], ["N", 0.3417, 0.5055, 0.6061], ["N", 0.5104, 0.839, 0.6058], ["N", 0.5027, 0.3374, 0.6039], ["N", 0.6779, 0.6739, 0.608], ["N", 0.8348, 0.01, 0.6055], ["N", 0.6651, 0.1701, 0.6069], ["N", 0.8461, 0.5115, 0.6074], ["N", 0.0028, 0.8526, 0.6016], ["N", 0.0028, 0.3339, 0.6073], ["Ga", 0.1678, 0.6678, 0.5641], ["Ga", 0.3314, 0.9981, 0.5639], ["Ga", 0.1695, 0.1688, 0.5631], ["Ga", 0.3338, 0.5004, 0.563], ["Ga", 0.5014, 0.8336, 0.563], ["Ga", 0.4966, 0.3333, 0.5611], ["Ga", 0.6686, 0.6684, 0.5638], ["Ga", 0.833, 0.0007, 0.5627], ["Ga", 0.6663, 0.1636, 0.5622], ["Ga", 0.8393, 0.5054, 0.5622], ["Ga", 0.0011, 0.8359, 0.5607], ["Ga", 0.0004, 0.3333, 0.5639], ["N", 0.0, 0.5, 0.5485], ["N", 0.1667, 0.8333, 0.5485], ["N", 0.0, 0.0, 0.5485], ["N", 0.1667, 0.3333, 0.5485], ["N", 0.3333, 0.6667, 0.5485], ["N", 0.3333, 0.1667, 0.5485], ["N", 0.5, 0.5, 0.5485], ["N", 0.6667, 0.8333, 0.5485], ["N", 0.5, 0.0, 0.5485], ["N", 0.6667, 0.3333, 0.5485], ["N", 0.8333, 0.6667, 0.5485], ["N", 0.8333, 0.1667, 0.5485], ["Ga", 0.0, 0.5, 0.5052], ["Ga", 0.1667, 0.8333, 0.5052], ["Ga", 0.0, 0.0, 0.5052], ["Ga", 0.1667, 0.3333, 0.5052], ["Ga", 0.3333, 0.6667, 0.5052], ["Ga", 0.3333, 0.1667, 0.5052], ["Ga", 0.5, 0.5, 0.5052], ["Ga", 0.6667, 0.8333, 0.5052], ["Ga", 0.5, 0.0, 0.5052], ["Ga", 0.6667, 0.3333, 0.5052], ["Ga", 0.8333, 0.6667, 0.5052], ["Ga", 0.8333, 0.1667, 0.5052], ["N", 0.1667, 0.6667, 0.4911], ["N", 0.3333, 1.0, 0.4911], ["N", 0.1667, 0.1667, 0.4911], ["N", 0.3333, 0.5, 0.4911], ["N", 0.5, 0.8333, 0.4911], ["N", 0.5, 0.3333, 0.4911], ["N", 0.6667, 0.6667, 0.4911], ["N", 0.8333, 1.0, 0.4911], ["N", 0.6667, 0.1667, 0.4911], ["N", 0.8333, 0.5, 0.4911], ["N", 0.0, 0.8333, 0.4911], ["N", 1.0, 0.3333, 0.4911], ["Ga", 0.1667, 0.6667, 0.4478], ["Ga", 0.3333, 1.0, 0.4478], ["Ga", 0.1667, 0.1667, 0.4478], ["Ga", 0.3333, 0.5, 0.4478], ["Ga", 0.5, 0.8333, 0.4478], ["Ga", 0.5, 0.3333, 0.4478], ["Ga", 0.6667, 0.6667, 0.4478], ["Ga", 0.8333, 1.0, 0.4478], ["Ga", 0.6667, 0.1667, 0.4478], ["Ga", 0.8333, 0.5, 0.4478], ["Ga", 0.0, 0.8333, 0.4478], ["Ga", 1.0, 0.3333, 0.4478], ["N", 0.0, 0.5, 0.4337], ["N", 0.1667, 0.8333, 0.4337], ["N", 0.0, 0.0, 0.4337], ["N", 0.1667, 0.3333, 0.4337], ["N", 0.3333, 0.6667, 0.4337], ["N", 0.3333, 0.1667, 0.4337], ["N", 0.5, 0.5, 0.4337], ["N", 0.6667, 0.8333, 0.4337], ["N", 0.5, 0.0, 0.4337], ["N", 0.6667, 0.3333, 0.4337], ["N", 0.8333, 0.6667, 0.4337], ["N", 0.8333, 0.1667, 0.4337], ["Ga", 0.0, 0.5, 0.3904], ["Ga", 0.1667, 0.8333, 0.3904], ["Ga", 0.0, 0.0, 0.3904], ["Ga", 0.1667, 0.3333, 0.3904], ["Ga", 0.3333, 0.6667, 0.3904], ["Ga", 0.3333, 0.1667, 0.3904], ["Ga", 0.5, 0.5, 0.3904], ["Ga", 0.6667, 0.8333, 0.3904], ["Ga", 0.5, 0.0, 0.3904], ["Ga", 0.6667, 0.3333, 0.3904], ["Ga", 0.8333, 0.6667, 0.3904], ["Ga", 0.8333, 0.1667, 0.3904], ["N", 0.1667, 0.6667, 0.3763], ["N", 0.3333, 1.0, 0.3763], ["N", 0.1667, 0.1667, 0.3763], ["N", 0.3333, 0.5, 0.3763], ["N", 0.5, 0.8333, 0.3763], ["N", 0.5, 0.3333, 0.3763], ["N", 0.6667, 0.6667, 0.3763], ["N", 0.8333, 1.0, 0.3763], ["N", 0.6667, 0.1667, 0.3763], ["N", 0.8333, 0.5, 0.3763], ["N", 0.0, 0.8333, 0.3763], ["N", 1.0, 0.3333, 0.3763], ["H", 0.3333, 1.0, 0.3538], ["H", 0.1667, 0.1667, 0.3538], ["H", 0.3333, 0.5, 0.3538], ["H", 0.5, 0.8333, 0.3538], ["H", 0.6667, 0.6667, 0.3538], ["H", 0.6667, 0.1667, 0.3538], ["H", 0.8333, 0.5, 0.3538], ["H", 0.0, 0.8333, 0.3538], ["H", 1.0, 0.3333, 0.3538], ["Ga", 0.9976, 0.4975, 0.0023], ["Ga", 0.1607, 0.8278, 0.0045], ["Ga", 0.9996, 0.0023, 0.0012], ["Ga", 0.1636, 0.3328, 0.9976], ["Ga", 0.333, 0.6683, 0.0013], ["Ga", 0.3301, 0.165, 0.0001], ["Ga", 0.4961, 0.4983, 0.9996], ["Ga", 0.6629, 0.8348, 0.9993], ["Ga", 0.4981, 0.0015, 0.9993], ["Ga", 0.666, 0.3404, 0.0012], ["Ga", 0.8334, 0.6711, 0.0008], ["Ga", 0.8289, 0.1666, 0.0008], ["N", 0.1654, 0.6627, 0.0159], ["N", 0.3307, 0.9982, 0.0142], ["N", 0.1661, 0.1704, 0.0141], ["N", 0.3298, 0.4989, 0.0129], ["N", 0.4979, 0.8355, 0.0142], ["N", 0.496, 0.3326, 0.0144], ["N", 0.6618, 0.6669, 0.0137], ["N", 0.8302, 0.0005, 0.0139], ["N", 0.6635, 0.1699, 0.0141], ["N", 0.8342, 0.504, 0.0147], ["N", 0.997, 0.8352, 0.0159], ["N", 0.9986, 0.3303, 0.0143], ["Ga", 0.1668, 0.6656, 0.0585], ["Ga", 0.3341, 0.0007, 0.0575], ["Ga", 0.1668, 0.1677, 0.0572], ["Ga", 0.3326, 0.4991, 0.0568], ["Ga", 0.5002, 0.834, 0.0573], ["Ga", 0.4994, 0.3333, 0.0574], ["Ga", 0.6657, 0.6668, 0.057], ["Ga", 0.8328, 0.9998, 0.0573], ["Ga", 0.6663, 0.167, 0.0574], ["Ga", 0.8335, 0.5007, 0.0578], ["Ga", 0.999, 0.8335, 0.0583], ["Ga", 0.0005, 0.3325, 0.0574], ["N", 0.0, 0.5, 0.0715], ["N", 0.1667, 0.8333, 0.0715], ["N", 0.0, 0.0, 0.0715], ["N", 0.1667, 0.3333, 0.0715], ["N", 0.3333, 0.6667, 0.0715], ["N", 0.3333, 0.1667, 0.0715], ["N", 0.5, 0.5, 0.0715], ["N", 0.6667, 0.8333, 0.0715], ["N", 0.5, 0.0, 0.0715], ["N", 0.6667, 0.3333, 0.0715], ["N", 0.8333, 0.6667, 0.0715], ["N", 0.8333, 0.1667, 0.0715], ["Ga", 0.0, 0.5, 0.1148], ["Ga", 0.1667, 0.8333, 0.1148], ["Ga", 0.0, 0.0, 0.1148], ["Ga", 0.1667, 0.3333, 0.1148], ["Ga", 0.3333, 0.6667, 0.1148], ["Ga", 0.3333, 0.1667, 0.1148], ["Ga", 0.5, 0.5, 0.1148], ["Ga", 0.6667, 0.8333, 0.1148], ["Ga", 0.5, 0.0, 0.1148], ["Ga", 0.6667, 0.3333, 0.1148], ["Ga", 0.8333, 0.6667, 0.1148], ["Ga", 0.8333, 0.1667, 0.1148], ["N", 0.1667, 0.6667, 0.1289], ["N", 0.3333, 1.0, 0.1289], ["N", 0.1667, 0.1667, 0.1289], ["N", 0.3333, 0.5, 0.1289], ["N", 0.5, 0.8333, 0.1289], ["N", 0.5, 0.3333, 0.1289], ["N", 0.6667, 0.6667, 0.1289], ["N", 0.8333, 1.0, 0.1289], ["N", 0.6667, 0.1667, 0.1289], ["N", 0.8333, 0.5, 0.1289], ["N", 0.0, 0.8333, 0.1289], ["N", 1.0, 0.3333, 0.1289], ["Ga", 0.1667, 0.6667, 0.1722], ["Ga", 0.3333, 1.0, 0.1722], ["Ga", 0.1667, 0.1667, 0.1722], ["Ga", 0.3333, 0.5, 0.1722], ["Ga", 0.5, 0.8333, 0.1722], ["Ga", 0.5, 0.3333, 0.1722], ["Ga", 0.6667, 0.6667, 0.1722], ["Ga", 0.8333, 1.0, 0.1722], ["Ga", 0.6667, 0.1667, 0.1722], ["Ga", 0.8333, 0.5, 0.1722], ["Ga", 0.0, 0.8333, 0.1722], ["Ga", 1.0, 0.3333, 0.1722], ["N", 0.0, 0.5, 0.1863], ["N", 0.1667, 0.8333, 0.1863], ["N", 0.0, 0.0, 0.1863], ["N", 0.1667, 0.3333, 0.1863], ["N", 0.3333, 0.6667, 0.1863], ["N", 0.3333, 0.1667, 0.1863], ["N", 0.5, 0.5, 0.1863], ["N", 0.6667, 0.8333, 0.1863], ["N", 0.5, 0.0, 0.1863], ["N", 0.6667, 0.3333, 0.1863], ["N", 0.8333, 0.6667, 0.1863], ["N", 0.8333, 0.1667, 0.1863], ["Ga", 0.0, 0.5, 0.2296], ["Ga", 0.1667, 0.8333, 0.2296], ["Ga", 0.0, 0.0, 0.2296], ["Ga", 0.1667, 0.3333, 0.2296], ["Ga", 0.3333, 0.6667, 0.2296], ["Ga", 0.3333, 0.1667, 0.2296], ["Ga", 0.5, 0.5, 0.2296], ["Ga", 0.6667, 0.8333, 0.2296], ["Ga", 0.5, 0.0, 0.2296], ["Ga", 0.6667, 0.3333, 0.2296], ["Ga", 0.8333, 0.6667, 0.2296], ["Ga", 0.8333, 0.1667, 0.2296], ["N", 0.1667, 0.6667, 0.2437], ["N", 0.3333, 1.0, 0.2437], ["N", 0.1667, 0.1667, 0.2437], ["N", 0.3333, 0.5, 0.2437], ["N", 0.5, 0.8333, 0.2437], ["N", 0.5, 0.3333, 0.2437], ["N", 0.6667, 0.6667, 0.2437], ["N", 0.8333, 1.0, 0.2437], ["N", 0.6667, 0.1667, 0.2437], ["N", 0.8333, 0.5, 0.2437], ["N", 0.0, 0.8333, 0.2437], ["N", 1.0, 0.3333, 0.2437], ["H", 0.3333, 1.0, 0.2662], ["H", 0.1667, 0.1667, 0.2662], ["H", 0.3333, 0.5, 0.2662], ["H", 0.5, 0.8333, 0.2662], ["H", 0.6667, 0.6667, 0.2662], ["H", 0.6667, 0.1667, 0.2662], ["H", 0.8333, 0.5, 0.2662], ["H", 0.0, 0.8333, 0.2662], ["H", 1.0, 0.3333, 0.2662], ["O", 0.6547, 0.8514, 0.9588], ["O", 0.6605, 0.6583, 0.8486], ["O", 0.7978, 0.7129, 0.7043], ["Hf", 0.6706, 0.548, 0.9353], ["O", 0.6049, 0.8101, 0.7293], ["O", 0.0222, 0.9747, 0.7671], ["O", 0.0049, 0.9972, 0.9609], ["Dy", 0.3421, 0.3157, 0.6849], ["N", 0.9018, 0.3086, 0.8515], ["O", 0.9065, 0.8729, 0.8424], ["O", 0.9774, 0.8748, 0.9034], ["O", 0.5461, 0.0528, 0.7869], ["Hf", 0.1917, 0.7496, 0.7479], ["O", 0.0681, 0.524, 0.9043], ["O", 0.3789, 0.6839, 0.8917], ["O", 0.2978, 0.6608, 0.7632], ["O", 0.3929, 0.6751, 0.6604], ["N", 0.0298, 0.4912, 0.666], ["O", 0.0062, 0.074, 0.6572], ["Hf", 0.7171, 0.8796, 0.8325], ["O", 0.821, 0.6749, 0.9606], ["Dy", 0.837, 0.9274, 0.93], ["Dy", 0.5189, 0.1799, 0.7515], ["O", 0.5288, 0.4839, 0.6608], ["O", 0.1451, 0.2578, 0.849], ["Hf", 0.0701, 0.3579, 0.8234], ["Dy", 0.0589, 0.0528, 0.8702], ["O", 0.2657, 0.8447, 0.9129], ["O", 0.1348, 0.2248, 0.7278], ["Dy", 0.6345, 0.5116, 0.7998], ["Dy", 0.877, 0.4037, 0.7471], ["O", 0.3341, 0.9007, 0.8542], ["Hf", 0.5587, 0.3696, 0.8699], ["O", 0.724, 0.419, 0.8408], ["Dy", 0.3241, 0.3095, 0.9303], ["O", 0.3003, 0.9657, 0.7427], ["Hf", 0.9381, 0.9044, 0.6818], ["O", 0.1247, 0.9757, 0.7039], ["Dy", 0.996, 0.2594, 0.6904], ["O", 0.6845, 0.3584, 0.7771], ["O", 0.3278, 0.6835, 0.9595], ["Hf", 0.3994, 0.0431, 0.8855], ["Dy", 0.0115, 0.8398, 0.8047], ["O", 0.3128, 0.1494, 0.9596], ["Hf", 0.7892, 0.1334, 0.8789], ["O", 0.3689, 0.5164, 0.7082], ["Dy", 0.493, 0.8303, 0.9276], ["O", 0.512, 0.0165, 0.9584], ["O", 0.5513, 0.0946, 0.7117], ["Dy", 0.515, 0.7832, 0.7754], ["O", 0.388, 0.2451, 0.7267], ["O", 0.5788, 0.0339, 0.9007], ["O", 0.4468, 0.3946, 0.8332], ["Dy", 0.9443, 0.1385, 0.7617], ["O", 0.8003, 0.1755, 0.6636], ["O", 0.0959, 0.4488, 0.7241], ["O", 0.6692, 0.3639, 0.9601], ["Hf", 0.1608, 0.661, 0.9394], ["Dy", 0.718, 0.2356, 0.8147], ["Dy", 0.7978, 0.8013, 0.7474], ["O", 0.8793, 0.9904, 0.7161], ["O", 0.1906, 0.36, 0.6626], ["Dy", 0.1521, 0.9564, 0.9368], ["O", 0.7849, 0.9459, 0.8792], ["O", 0.9693, 0.163, 0.9063], ["O", 0.915, 0.3038, 0.7894], ["O", 0.4867, 0.1726, 0.8507], ["Dy", 0.2072, 0.6936, 0.8676], ["N", 0.8087, 0.2919, 0.908], ["Hf", 0.6411, 0.1994, 0.9362], ["O", 0.7175, 0.8563, 0.6632], ["Dy", 0.9511, 0.6146, 0.693], ["O", 0.2494, 0.0986, 0.8975], ["O", 0.6944, 0.0485, 0.8397], ["O", 0.4876, 0.4791, 0.9581], ["O", 0.5065, 0.5763, 0.7739], ["Hf", 0.8789, 0.4568, 0.876], ["Dy", 0.68, 0.996, 0.6988], ["Hf", 0.2212, 0.5735, 0.687], ["O", 0.822, 0.1861, 0.9596], ["O", 0.1811, 0.0388, 0.8312], ["Dy", 0.6341, 0.2434, 0.6754], ["O", 0.9866, 0.6348, 0.7441], ["Dy", 0.3566, 0.9931, 0.8111], ["O", 0.9844, 0.6646, 0.8632], ["Hf", 0.1983, 0.0881, 0.7414], ["O", 0.1562, 0.3313, 0.9551], ["O", 0.6964, 0.714, 0.9116], ["Hf", 0.8246, 0.7158, 0.8769], ["Hf", 0.2679, 0.2358, 0.8151], ["O", 0.4487, 0.4405, 0.8931], ["O", 0.0152, 0.489, 0.9614], ["N", 0.4018, 0.1735, 0.6624], ["Dy", 0.4279, 0.579, 0.8568], ["O", 0.8341, 0.1951, 0.7292], ["N", 0.211, 0.7396, 0.7026], ["Hf", 0.9801, 0.3204, 0.9331], ["O", 0.2151, 0.543, 0.8375], ["O", 0.1812, 0.8075, 0.7933], ["Dy", 0.2794, 0.4535, 0.7516], ["O", 0.124, 0.7845, 0.9645], ["O", 0.7629, 0.4052, 0.707], ["Dy", 0.5711, 0.6619, 0.6878], ["O", 0.5182, 0.24, 0.9083], ["N", 0.7409, 0.5098, 0.8956], ["O", 0.5154, 0.7621, 0.8248], ["N", 0.1575, 0.293, 0.7894], ["O", 0.8155, 0.6917, 0.7864], ["N", 0.989, 0.7696, 0.6554], ["Dy", 0.3324, 0.9689, 0.6903], ["O", 0.5149, 0.9886, 0.6619], ["O", 0.3446, 0.1629, 0.7834], ["O", 0.76, 0.9272, 0.7887]]}, "structure_after_r2scan": {"lattice_angstrom": [[9.567, 5.524, 0.0], [-9.567, 5.524, 0.0], [0.0, 0.0, 45.254]], "sites_fractional": [["Ga", 0.0109, 0.4971, 0.6248], ["Ga", 0.1423, 0.8238, 0.6212], ["Ga", 0.0078, 0.0164, 0.6178], ["Ga", 0.1742, 0.3368, 0.6208], ["Ga", 0.3455, 0.6709, 0.6207], ["Ga", 0.3454, 0.1627, 0.6225], ["Ga", 0.5065, 0.4995, 0.6202], ["Ga", 0.6766, 0.8394, 0.6218], ["Ga", 0.4952, 0.9909, 0.6215], ["Ga", 0.6716, 0.3423, 0.6092], ["Ga", 0.8544, 0.6848, 0.6211], ["Ga", 0.8327, 0.1673, 0.622], ["N", 0.171, 0.6685, 0.6079], ["N", 0.3261, 0.9872, 0.6072], ["N", 0.1824, 0.1754, 0.6061], ["N", 0.3404, 0.5025, 0.6058], ["N", 0.5098, 0.8354, 0.6057], ["N", 0.5016, 0.3346, 0.6037], ["N", 0.6762, 0.67, 0.6078], ["N", 0.8341, 0.0062, 0.6055], ["N", 0.6645, 0.168, 0.607], ["N", 0.8451, 0.5077, 0.6073], ["N", 0.0018, 0.8496, 0.6016], ["N", 0.002, 0.3299, 0.6068], ["Ga", 0.1679, 0.6676, 0.5642], ["Ga", 0.3311, 0.9974, 0.5639], ["Ga", 0.1693, 0.1683, 0.5632], ["Ga", 0.3337, 0.5001, 0.5631], ["Ga", 0.5013, 0.8331, 0.5631], ["Ga", 0.4966, 0.3332, 0.5612], ["Ga", 0.6685, 0.6679, 0.5639], ["Ga", 0.833, 0.0003, 0.5628], ["Ga", 0.6663, 0.1635, 0.5624], ["Ga", 0.8391, 0.505, 0.5625], ["Ga", 0.001, 0.8358, 0.5608], ["Ga", 0.0004, 0.3328, 0.5637], ["N", 0.0, 0.5, 0.5485], ["N", 0.1667, 0.8333, 0.5485], ["N", 0.0, 0.0, 0.5485], ["N", 0.1667, 0.3333, 0.5485], ["N", 0.3333, 0.6667, 0.5485], ["N", 0.3333, 0.1667, 0.5485], ["N", 0.5, 0.5, 0.5485], ["N", 0.6667, 0.8333, 0.5485], ["N", 0.5, 0.0, 0.5485], ["N", 0.6667, 0.3333, 0.5485], ["N", 0.8333, 0.6667, 0.5485], ["N", 0.8333, 0.1667, 0.5485], ["Ga", 0.0, 0.5, 0.5052], ["Ga", 0.1667, 0.8333, 0.5052], ["Ga", 0.0, 0.0, 0.5052], ["Ga", 0.1667, 0.3333, 0.5052], ["Ga", 0.3333, 0.6667, 0.5052], ["Ga", 0.3333, 0.1667, 0.5052], ["Ga", 0.5, 0.5, 0.5052], ["Ga", 0.6667, 0.8333, 0.5052], ["Ga", 0.5, 0.0, 0.5052], ["Ga", 0.6667, 0.3333, 0.5052], ["Ga", 0.8333, 0.6667, 0.5052], ["Ga", 0.8333, 0.1667, 0.5052], ["N", 0.1667, 0.6667, 0.4911], ["N", 0.3333, 1.0, 0.4911], ["N", 0.1667, 0.1667, 0.4911], ["N", 0.3333, 0.5, 0.4911], ["N", 0.5, 0.8333, 0.4911], ["N", 0.5, 0.3333, 0.4911], ["N", 0.6667, 0.6667, 0.4911], ["N", 0.8333, 1.0, 0.4911], ["N", 0.6667, 0.1667, 0.4911], ["N", 0.8333, 0.5, 0.4911], ["N", 0.0, 0.8333, 0.4911], ["N", 1.0, 0.3333, 0.4911], ["Ga", 0.1667, 0.6667, 0.4478], ["Ga", 0.3333, 1.0, 0.4478], ["Ga", 0.1667, 0.1667, 0.4478], ["Ga", 0.3333, 0.5, 0.4478], ["Ga", 0.5, 0.8333, 0.4478], ["Ga", 0.5, 0.3333, 0.4478], ["Ga", 0.6667, 0.6667, 0.4478], ["Ga", 0.8333, 1.0, 0.4478], ["Ga", 0.6667, 0.1667, 0.4478], ["Ga", 0.8333, 0.5, 0.4478], ["Ga", 0.0, 0.8333, 0.4478], ["Ga", 1.0, 0.3333, 0.4478], ["N", 0.0, 0.5, 0.4337], ["N", 0.1667, 0.8333, 0.4337], ["N", 0.0, 0.0, 0.4337], ["N", 0.1667, 0.3333, 0.4337], ["N", 0.3333, 0.6667, 0.4337], ["N", 0.3333, 0.1667, 0.4337], ["N", 0.5, 0.5, 0.4337], ["N", 0.6667, 0.8333, 0.4337], ["N", 0.5, 0.0, 0.4337], ["N", 0.6667, 0.3333, 0.4337], ["N", 0.8333, 0.6667, 0.4337], ["N", 0.8333, 0.1667, 0.4337], ["Ga", 0.0, 0.5, 0.3904], ["Ga", 0.1667, 0.8333, 0.3904], ["Ga", 0.0, 0.0, 0.3904], ["Ga", 0.1667, 0.3333, 0.3904], ["Ga", 0.3333, 0.6667, 0.3904], ["Ga", 0.3333, 0.1667, 0.3904], ["Ga", 0.5, 0.5, 0.3904], ["Ga", 0.6667, 0.8333, 0.3904], ["Ga", 0.5, 0.0, 0.3904], ["Ga", 0.6667, 0.3333, 0.3904], ["Ga", 0.8333, 0.6667, 0.3904], ["Ga", 0.8333, 0.1667, 0.3904], ["N", 0.1667, 0.6667, 0.3763], ["N", 0.3333, 1.0, 0.3763], ["N", 0.1667, 0.1667, 0.3763], ["N", 0.3333, 0.5, 0.3763], ["N", 0.5, 0.8333, 0.3763], ["N", 0.5, 0.3333, 0.3763], ["N", 0.6667, 0.6667, 0.3763], ["N", 0.8333, 1.0, 0.3763], ["N", 0.6667, 0.1667, 0.3763], ["N", 0.8333, 0.5, 0.3763], ["N", 0.0, 0.8333, 0.3763], ["N", 1.0, 0.3333, 0.3763], ["H", 0.3333, 1.0, 0.3538], ["H", 0.1667, 0.1667, 0.3538], ["H", 0.3333, 0.5, 0.3538], ["H", 0.5, 0.8333, 0.3538], ["H", 0.6667, 0.6667, 0.3538], ["H", 0.6667, 0.1667, 0.3538], ["H", 0.8333, 0.5, 0.3538], ["H", 0.0, 0.8333, 0.3538], ["H", 1.0, 0.3333, 0.3538], ["Ga", 0.9957, 0.4944, 0.0018], ["Ga", 0.1583, 0.8245, 0.004], ["Ga", 0.9979, 0.9997, 0.0006], ["Ga", 0.1614, 0.3301, 0.9973], ["Ga", 0.3313, 0.6657, 0.0008], ["Ga", 0.3282, 0.1621, 0.9995], ["Ga", 0.4941, 0.495, 0.9989], ["Ga", 0.6611, 0.8318, 0.9987], ["Ga", 0.496, 0.9984, 0.9988], ["Ga", 0.6644, 0.3372, 0.0006], ["Ga", 0.8313, 0.6681, 0.9999], ["Ga", 0.827, 0.1642, 0.0004], ["N", 0.1638, 0.66, 0.0157], ["N", 0.3285, 0.9952, 0.0139], ["N", 0.1644, 0.1679, 0.0138], ["N", 0.3284, 0.4965, 0.0127], ["N", 0.4964, 0.833, 0.0139], ["N", 0.4947, 0.33, 0.0141], ["N", 0.66, 0.6639, 0.0134], ["N", 0.8286, 0.9981, 0.0136], ["N", 0.6616, 0.1672, 0.0138], ["N", 0.8324, 0.5013, 0.0144], ["N", 0.995, 0.8323, 0.0155], ["N", 0.9969, 0.3278, 0.0142], ["Ga", 0.1667, 0.6655, 0.0583], ["Ga", 0.3338, 0.0003, 0.0572], ["Ga", 0.1666, 0.1675, 0.0569], ["Ga", 0.3324, 0.4989, 0.0566], ["Ga", 0.5, 0.8338, 0.0571], ["Ga", 0.4991, 0.333, 0.0572], ["Ga", 0.6655, 0.6664, 0.0567], ["Ga", 0.8326, 0.9996, 0.057], ["Ga", 0.6659, 0.1668, 0.0571], ["Ga", 0.8333, 0.5005, 0.0575], ["Ga", 0.9986, 0.8332, 0.058], ["Ga", 0.0003, 0.3321, 0.0572], ["N", 0.0, 0.5, 0.0715], ["N", 0.1667, 0.8333, 0.0715], ["N", 0.0, 0.0, 0.0715], ["N", 0.1667, 0.3333, 0.0715], ["N", 0.3333, 0.6667, 0.0715], ["N", 0.3333, 0.1667, 0.0715], ["N", 0.5, 0.5, 0.0715], ["N", 0.6667, 0.8333, 0.0715], ["N", 0.5, 0.0, 0.0715], ["N", 0.6667, 0.3333, 0.0715], ["N", 0.8333, 0.6667, 0.0715], ["N", 0.8333, 0.1667, 0.0715], ["Ga", 0.0, 0.5, 0.1148], ["Ga", 0.1667, 0.8333, 0.1148], ["Ga", 0.0, 0.0, 0.1148], ["Ga", 0.1667, 0.3333, 0.1148], ["Ga", 0.3333, 0.6667, 0.1148], ["Ga", 0.3333, 0.1667, 0.1148], ["Ga", 0.5, 0.5, 0.1148], ["Ga", 0.6667, 0.8333, 0.1148], ["Ga", 0.5, 0.0, 0.1148], ["Ga", 0.6667, 0.3333, 0.1148], ["Ga", 0.8333, 0.6667, 0.1148], ["Ga", 0.8333, 0.1667, 0.1148], ["N", 0.1667, 0.6667, 0.1289], ["N", 0.3333, 1.0, 0.1289], ["N", 0.1667, 0.1667, 0.1289], ["N", 0.3333, 0.5, 0.1289], ["N", 0.5, 0.8333, 0.1289], ["N", 0.5, 0.3333, 0.1289], ["N", 0.6667, 0.6667, 0.1289], ["N", 0.8333, 1.0, 0.1289], ["N", 0.6667, 0.1667, 0.1289], ["N", 0.8333, 0.5, 0.1289], ["N", 0.0, 0.8333, 0.1289], ["N", 1.0, 0.3333, 0.1289], ["Ga", 0.1667, 0.6667, 0.1722], ["Ga", 0.3333, 1.0, 0.1722], ["Ga", 0.1667, 0.1667, 0.1722], ["Ga", 0.3333, 0.5, 0.1722], ["Ga", 0.5, 0.8333, 0.1722], ["Ga", 0.5, 0.3333, 0.1722], ["Ga", 0.6667, 0.6667, 0.1722], ["Ga", 0.8333, 1.0, 0.1722], ["Ga", 0.6667, 0.1667, 0.1722], ["Ga", 0.8333, 0.5, 0.1722], ["Ga", 0.0, 0.8333, 0.1722], ["Ga", 1.0, 0.3333, 0.1722], ["N", 0.0, 0.5, 0.1863], ["N", 0.1667, 0.8333, 0.1863], ["N", 0.0, 0.0, 0.1863], ["N", 0.1667, 0.3333, 0.1863], ["N", 0.3333, 0.6667, 0.1863], ["N", 0.3333, 0.1667, 0.1863], ["N", 0.5, 0.5, 0.1863], ["N", 0.6667, 0.8333, 0.1863], ["N", 0.5, 0.0, 0.1863], ["N", 0.6667, 0.3333, 0.1863], ["N", 0.8333, 0.6667, 0.1863], ["N", 0.8333, 0.1667, 0.1863], ["Ga", 0.0, 0.5, 0.2296], ["Ga", 0.1667, 0.8333, 0.2296], ["Ga", 0.0, 0.0, 0.2296], ["Ga", 0.1667, 0.3333, 0.2296], ["Ga", 0.3333, 0.6667, 0.2296], ["Ga", 0.3333, 0.1667, 0.2296], ["Ga", 0.5, 0.5, 0.2296], ["Ga", 0.6667, 0.8333, 0.2296], ["Ga", 0.5, 0.0, 0.2296], ["Ga", 0.6667, 0.3333, 0.2296], ["Ga", 0.8333, 0.6667, 0.2296], ["Ga", 0.8333, 0.1667, 0.2296], ["N", 0.1667, 0.6667, 0.2437], ["N", 0.3333, 1.0, 0.2437], ["N", 0.1667, 0.1667, 0.2437], ["N", 0.3333, 0.5, 0.2437], ["N", 0.5, 0.8333, 0.2437], ["N", 0.5, 0.3333, 0.2437], ["N", 0.6667, 0.6667, 0.2437], ["N", 0.8333, 1.0, 0.2437], ["N", 0.6667, 0.1667, 0.2437], ["N", 0.8333, 0.5, 0.2437], ["N", 0.0, 0.8333, 0.2437], ["N", 1.0, 0.3333, 0.2437], ["H", 0.3333, 1.0, 0.2662], ["H", 0.1667, 0.1667, 0.2662], ["H", 0.3333, 0.5, 0.2662], ["H", 0.5, 0.8333, 0.2662], ["H", 0.6667, 0.6667, 0.2662], ["H", 0.6667, 0.1667, 0.2662], ["H", 0.8333, 0.5, 0.2662], ["H", 0.0, 0.8333, 0.2662], ["H", 1.0, 0.3333, 0.2662], ["O", 0.6505, 0.842, 0.9582], ["O", 0.6568, 0.6446, 0.8474], ["O", 0.7948, 0.7026, 0.7035], ["Hf", 0.6649, 0.5383, 0.9347], ["O", 0.6034, 0.8002, 0.729], ["O", 0.0195, 0.9597, 0.7664], ["O", 0.0018, 0.9904, 0.9604], ["Dy", 0.3385, 0.3048, 0.6848], ["N", 0.8968, 0.2976, 0.8507], ["O", 0.9029, 0.8611, 0.8417], ["O", 0.9734, 0.8624, 0.9034], ["O", 0.5416, 0.0383, 0.7865], ["Hf", 0.19, 0.7392, 0.7476], ["O", 0.0635, 0.5159, 0.9041], ["O", 0.3744, 0.6719, 0.8911], ["O", 0.2958, 0.649, 0.762], ["O", 0.3913, 0.6666, 0.6601], ["N", 0.0297, 0.4838, 0.6654], ["O", 0.0042, 0.0644, 0.6574], ["Hf", 0.7143, 0.8679, 0.8318], ["O", 0.8154, 0.6686, 0.9598], ["Dy", 0.8328, 0.9162, 0.9293], ["Dy", 0.5166, 0.1675, 0.7515], ["O", 0.5245, 0.4752, 0.6602], ["O", 0.1388, 0.2445, 0.8481], ["Hf", 0.0658, 0.3457, 0.823], ["Dy", 0.0552, 0.0404, 0.8697], ["O", 0.2636, 0.8352, 0.9126], ["O", 0.1338, 0.2132, 0.7268], ["Dy", 0.6309, 0.4983, 0.7994], ["Dy", 0.8749, 0.3919, 0.7463], ["O", 0.3295, 0.8877, 0.8541], ["Hf", 0.5523, 0.3566, 0.8694], ["O", 0.7169, 0.4042, 0.8402], ["Dy", 0.3164, 0.3016, 0.9297], ["O", 0.2996, 0.9548, 0.7419], ["Hf", 0.9372, 0.8948, 0.682], ["O", 0.1238, 0.9651, 0.7034], ["Dy", 0.9951, 0.2489, 0.69], ["O", 0.6833, 0.3467, 0.7763], ["O", 0.3232, 0.6758, 0.9591], ["Hf", 0.395, 0.0303, 0.8853], ["Dy", 0.007, 0.8257, 0.8043], ["O", 0.3094, 0.1435, 0.9592], ["Hf", 0.7864, 0.1219, 0.8784], ["O", 0.3673, 0.5054, 0.7077], ["Dy", 0.4876, 0.8198, 0.927], ["O", 0.5076, 0.0086, 0.9579], ["O", 0.5509, 0.0859, 0.7111], ["Dy", 0.5122, 0.7729, 0.7749], ["O", 0.3863, 0.2303, 0.7258], ["O", 0.5756, 0.0225, 0.9003], ["O", 0.4416, 0.3835, 0.8325], ["Dy", 0.9417, 0.1258, 0.7611], ["O", 0.7995, 0.167, 0.663], ["O", 0.093, 0.4365, 0.7235], ["O", 0.6659, 0.3564, 0.9595], ["Hf", 0.1561, 0.6535, 0.9391], ["Dy", 0.7152, 0.2237, 0.8141], ["Dy", 0.7933, 0.7887, 0.7471], ["O", 0.8769, 0.9794, 0.7161], ["O", 0.1892, 0.3513, 0.6619], ["Dy", 0.1493, 0.9495, 0.9364], ["O", 0.7851, 0.9349, 0.8785], ["O", 0.9659, 0.1539, 0.9061], ["O", 0.9104, 0.2886, 0.7885], ["O", 0.4792, 0.1593, 0.8502], ["Dy", 0.2016, 0.68, 0.8671], ["N", 0.8042, 0.2816, 0.9071], ["Hf", 0.6377, 0.1914, 0.9356], ["O", 0.7153, 0.8483, 0.6629], ["Dy", 0.9529, 0.6075, 0.6927], ["O", 0.2449, 0.0872, 0.8968], ["O", 0.6934, 0.0367, 0.839], ["O", 0.4816, 0.4694, 0.9576], ["O", 0.5053, 0.5664, 0.7729], ["Hf", 0.8736, 0.4468, 0.875], ["Dy", 0.6797, 0.9868, 0.6988], ["Hf", 0.2197, 0.5636, 0.6869], ["O", 0.818, 0.1804, 0.9593], ["O", 0.1756, 0.0256, 0.8303], ["Dy", 0.6327, 0.2318, 0.675], ["O", 0.9854, 0.6242, 0.7434], ["Dy", 0.353, 0.9818, 0.8112], ["O", 0.9791, 0.6532, 0.8618], ["Hf", 0.1967, 0.0764, 0.7411], ["O", 0.1524, 0.3254, 0.9551], ["O", 0.6899, 0.7031, 0.9107], ["Hf", 0.8191, 0.7051, 0.8763], ["Hf", 0.2638, 0.2234, 0.8147], ["O", 0.4415, 0.4277, 0.8923], ["O", 0.011, 0.4823, 0.9611], ["N", 0.4018, 0.1661, 0.6615], ["Dy", 0.4243, 0.5678, 0.8559], ["O", 0.8321, 0.1833, 0.7281], ["N", 0.2084, 0.7298, 0.702], ["Hf", 0.9752, 0.3128, 0.9324], ["O", 0.2124, 0.5314, 0.8367], ["O", 0.1797, 0.7966, 0.7928], ["Dy", 0.2771, 0.4428, 0.7512], ["O", 0.1203, 0.7777, 0.9642], ["O", 0.7655, 0.3964, 0.7058], ["Dy", 0.5692, 0.6528, 0.6877], ["O", 0.5129, 0.2282, 0.9078], ["N", 0.735, 0.4991, 0.895], ["O", 0.5129, 0.7504, 0.824], ["N", 0.1539, 0.2794, 0.7887], ["O", 0.8111, 0.6779, 0.7857], ["N", 0.987, 0.762, 0.6548], ["Dy", 0.3324, 0.9609, 0.6904], ["O", 0.5135, 0.9813, 0.6614], ["O", 0.3416, 0.1516, 0.7828], ["O", 0.7578, 0.9153, 0.7879]]}, "definitions": "The barrier for holes is the channel's valence edge less the insulator's, and that for electrons is the insulator's conduction edge less the channel's. By our own rule, the glass's valence edge passes over one filled level for every 20 anions, which in oxides usually puts it 0.2 to 0.7 eV under the highest, and with nitrogen can put it further. Its conduction edge passes over up to as many empty levels that are spread over fewer than ten atoms.", "run_times": ["r²SCAN and HSE06 on the channel's crystal in our DFT code (4 atoms): 11 s on 16 vCPUs (Intel Xeon).", "melt, quench and vibrations of the glass with PET-MAD, 6 runs (97 atoms): 1,806 to 2,161 s each on 4 vCPUs (AMD EPYC).", "r²SCAN relaxation of the glass in our DFT code, 6 runs (97 atoms): 147 to 404 s each on 16 vCPUs (AMD EPYC, Intel Xeon).", "levels of the glass in our DFT code, once with HSE06 and twice with dielectric-dependent PBE0, 6 runs (97 atoms): 408 to 1,083 s each on 16 vCPUs (AMD EPYC, Intel Xeon).", "melt and quench of the insulator on the channel with PET-MAD, 10 runs (281 atoms): 650 to 1,600 s each on 16 vCPUs (AMD EPYC, Intel Xeon).", "r²SCAN relaxation of the stack in our DFT code, 10 runs (371 atoms): 415 to 814 s each on 16 vCPUs (AMD EPYC, Intel Xeon)."]}